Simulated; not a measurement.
{"formula": "ZnAlON", "space_group": "Pmc2_1", "property": "dielectric response", "method": {"name": "r²SCAN perturbation theory, at 0 K", "program": "dft", "known_error": "In our tests against measurements, in r²SCAN, electronic permittivities of main-group and closed-shell compounds were typically 4% too high (65 crystals), and static ones under 20 were 4% off (85, mostly measured at room temperature)."}, "notes": ["The indices and the reflectance, at normal incidence, hold well below the gap and above the vibrations, and the polarisability is by Clausius and Mossotti's relation. A single permittivity is a mean over directions, and the single index and the reflectance follow from the mean electronic permittivity. The principal indices are listed lowest first, and the birefringence is their spread.", "Tensors have x along a and y in the plane of a and b, and a Born tensor is that of the atom at its site's listed position, with a row for each direction of the field.", "The listed frequencies are harmonic, at Γ and transverse, with each degenerate set given once. Stability away from Γ wasn't calculated.", "The static permittivity is for a cell that keeps its shape, so it leaves out any part from a piezoelectric strain.", "The remaining notes are on the crystal's structure and ground state.", "The gap of an oxide of Zn, Cd, In or tetravalent Sn in r²SCAN is often half the real one."], "structure": {"cell": {"a": 3.146, "b": 5.514, "c": 5.084}, "sites": [["Zn", "2a", 0, 0.1504, 0], ["Al", "2b", 0.5, 0.3352, 0.4872], ["O", "2b", 0.5, 0.3609, 0.8456], ["N", "2a", 0, 0.1899, 0.3849]], "relaxed_in": "r²SCAN", "starting_structure": "a calculated one from the Open Quantum Materials Database"}, "values": {"static_permittivity": 9.01, "electronic_permittivity": 4.17, "ionic_permittivity": 4.84, "refractive_index": 2.04, "principal_refractive_indices": [1.998, 2.052, 2.075], "birefringence": 0.077, "reflectance_below_the_gap": 0.117, "electronic_polarisability_Å3_per_formula_unit": 5.41, "static_permittivity_tensor": [[9.96, 0, 0], [0, 8.37, 0], [0, 0, 8.71]], "electronic_permittivity_tensor": [[3.99, 0, 0], [0, 4.21, 0], [0, 0, 4.31]], "born_charges_e": [{"site": "Zn", "mean": 1.95, "tensor": [[1.77, 0, 0], [0, 1.94, -0.12], [0, 0.04, 2.14]]}, {"site": "Al", "mean": 2.63, "tensor": [[2.71, 0, 0], [0, 2.67, -0.03], [0, 0.2, 2.52]]}, {"site": "O", "mean": -2.3, "tensor": [[-2.07, 0, 0], [0, -2.43, -0.06], [0, -0.08, -2.42]]}, {"site": "N", "mean": -2.28, "tensor": [[-2.41, 0, 0], [0, -2.18, -0.08], [0, -0.13, -2.25]]}], "infrared_active_frequencies_cm-1": [138, 174, 177, 258, 312, 368, 374, 419, 517, 547, 561, 607, 653, 662, 696, 702, 779], "permittivity_that_each_adds": [0.05, 0.84, 0.07, 0.25, 0.35, 0.06, 0.75, 0.08, 0.06, 0.88, 0.4, 0.0, 0.46, 0.05, 0.02, 0.12, 0.4], "other_optical_frequencies_cm-1": [106, 190, 329, 768], "highest_polar_longitudinal_frequency_cm-1": 904}, "ground_state": {"method": "r²SCAN", "program": "dft", "energy_above_hull_meV_per_atom": 0, "magnetic_order": "none"}, "notes_on_the_results": {"notes": ["Of the 4.84 that the ions add to the mean permittivity, 0.88 comes from the vibration at 547 cm⁻¹ (kinetic energy 69% N and 19% Al), 0.84 from that at 174 cm⁻¹ (46% Zn, 30% Al and 15% N) and 0.75 from that at 374 cm⁻¹ (78% O and 16% Al). The polar vibrations' mean frequency, weighted by what each adds and taken over inverse squares, is 309 cm⁻¹. That leaves out those under 174 cm⁻¹, which together add only 0.05.", "The lowest optical vibration's kinetic energy is 98% Zn, and the highest one's 69% N and 31% Al."]}, "run_times": {"this_property": ["r²SCAN DFPT Γ-point phonons, permittivity and Born charges with their ground state (8 atoms, 168 k-points, further k-points of its own for the field's response): 18 s on 16 vCPUs (AMD EPYC)."]}}